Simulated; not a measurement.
{"formula": "Bi4GeS7", "space_group": "Cm", "property": "large polarons", "method": {"name": "r²SCAN+rVV10, by Fröhlich's model and Feynman's solution of it, from the band masses, the Born charges and the vibrations at Γ, with the response to a field in r²SCAN", "program": "dft", "known_error": "In our tests on six simple semiconductors and halides, the electrons' coupling lay within 20% of the value that follows from measurements in five (listed by Devreese, arXiv:cond-mat/0004497) and was half of it in CuCl (whose measured phonon we took from memory), and holes, edges of d or f bands and compounds of Pb, Bi or Po weren't tested."}, "notes": ["Spin–orbit coupling is left out. Where an edge is made of the levels of Bi, other than s levels, it can change that carrier's mass severalfold, and the other values change with the mass.", "Masses are in electron masses, at the polar phonons' energy from each band edge, and α is the Fröhlich coupling. The model leaves out short-range forces, which can trap a carrier whatever its α.", "Here k is in the reciprocal vectors of the cell that is given.", "The remaining notes are on the crystal's structure and ground state.", "The ground state's two gaps alone don't show whether spin–orbit coupling has inverted the bands.", "Without spin–orbit coupling, the gap in r²SCAN+rVV10 of a compound of Pb, Bi or Po can be far wider than the real one, as it is in PbTe and Bi₂Te₃.", "With spin–orbit coupling a gap in r²SCAN+rVV10 is usually too narrow, unless the bands are inverted, so it needn't be nearer the real one than the gap without."], "caution": "Some of these results are doubtful; see the notes after them.", "values": {"electron_frohlich_coupling": null, "electron_polaron_binding_meV": null, "electron_polaron_mass_m_e": null, "hole_frohlich_coupling": null, "hole_polaron_binding_meV": null, "hole_polaron_mass_m_e": null, "mean_longitudinal_polar_phonon_meV": null}, "structure": {"cell": {"a": 12.954, "b": 3.948, "c": 11.982, "beta": 105.05}, "sites": [["Bi", "2a", 0, 0, 0], ["Bi", "2a", 0.1419, 0, 0.426], ["Bi", "2a", 0.3061, 0, 0.1527], ["Bi", "2a", 0.6611, 0, 0.7484], ["Ge", "2a", 0.8962, 0, 0.5712], ["S", "2a", 0.0243, 0, 0.7722], ["S", "2a", 0.2789, 0, 0.6389], ["S", "2a", 0.3456, 0, 0.9436], ["S", "2a", 0.5272, 0, 0.5316], ["S", "2a", 0.662, 0, 0.0276], ["S", "2a", 0.7525, 0, 0.3532], ["S", "2a", 0.9615, 0, 0.2131]], "relaxed_in": "r²SCAN+rVV10", "starting_structure": "a calculated one from the Alexandria database"}, "ground_state": {"method": "r²SCAN+rVV10", "program": "dft", "energy_above_hull_meV_per_atom": 49, "magnetic_order": "none"}, "notes_on_the_results": {"notes": ["A vibration at Γ is imaginary, at 48i cm⁻¹, so the crystal would distort. That vibration's kinetic energy is 51% S and 47% Ge.", "ε∞ is 14.14. What follows is for the undistorted crystal, and leaves out any vibration that stays imaginary with the long wave's own field. By the others, 1/ε∞ − 1/ε₀, as a mean over directions, is 0.0743. The longitudinal polar modes that screen most lie between 6 and 34 meV. One mean stands for them only roughly. Of all this, only ε∞ counts as a value.", "Electrons, at the zone-boundary point k = (1, 0, 0): the conductivity mass is 0.23, and α uses ⟨√m⟩² = 0.26. Summed over the polar modes, α is 1.07, and with a mean phonon of 20 meV the length √(ħ/2mω) is 26.8 Å. The polaron is bound by 22.0 meV, and its mass is 0.29. With the band's anisotropy, the coupling is taken to add to the polaron's mass as α = 1.24 would in a round band. By direction and band, the masses run from about 0.14 to 0.89 or more, so one mass stands for them only roughly. None of these numbers for the electrons counts as a value, since the crystal would distort.", "Holes, at the zone-boundary point k = (1, 0, 0): the conductivity mass is 0.54, and α uses ⟨√m⟩² = 0.56. Summed over the polar modes, α is 1.56, and with a mean phonon of 20 meV the length √(ħ/2mω) is 18.3 Å. The polaron is bound by 32.4 meV, and its mass is 0.73. None of these numbers for the holes counts as a value, since the crystal would distort, and since in r²SCAN+rVV10 another valley at a point near k = (0.04, 0.19, 0.47), or a flat stretch of the band, lies within 0.05 eV of their edge, and the model leaves that out.", "With so narrow a calculated gap, ε∞ and a light band's mass can be far off, and the polarons' values with them.", "The remaining notes are on the crystal's structure and ground state.", "The crystal's relaxation moved far from the starting structure.", "The crystal's strongest bonds, judged by their lengths, formed layers before its relaxation, and now form a three-dimensional network."]}, "run_times": {"this_property": ["r²SCAN+rVV10 finite-difference Γ-point phonons with their ground state (12 atoms, 80 k-points): 2.8 min on 16 vCPUs (AMD EPYC).", "r²SCAN DFPT permittivity and Born charges with their ground state (12 atoms, 80 k-points, 540-point k-mesh for the density and further k-points of its own for the field's response): 2.3 min on 16 vCPUs (AMD EPYC).", "r²SCAN+rVV10 single point with band energies (12 atoms, 36 k-points, bands at 105 k-points): 17 s on 16 vCPUs (AMD EPYC).", "r²SCAN+rVV10 single point with band energies (12 atoms, 36 k-points, bands at 15 k-points): 16 s on 4 vCPUs (AMD EPYC).", "Together these used 86 vCPU-minutes."]}}